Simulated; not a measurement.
{"formula": "CaAgCu2F8", "space_group": "I-4", "property": "magnetic ordering temperature, exchange couplings and magnons", "method": {"name": "r²SCAN+U (U = 3 eV on Cu) fit to collinear orders' energies, with a classical Monte Carlo", "program": "The DFT code and UppASD 6.0.2", "known_error": "Our tests had too few crystals with such spins to give its error."}, "notes": ["These values belong to the calculated collinear order, which may well not be the real one, and another order would have others.", "The couplings are from the energies of collinear orders, with the relaxed crystal held. 24 runs were made, in cells of up to 24 atoms. The k-meshes have 60 to 128 points.", "The Curie–Weiss temperature is much rougher than an ordering temperature, and can have the wrong sign where couplings compete.", "With the same couplings, quantum spins S would have mean-field and Curie–Weiss temperatures (S + 1)/S times as large as these classical ones.", "With a U the couplings and magnons may still be too strong. Classical spins order too low, which can hide that in the temperature.", "An element's sites are numbered as they come in the structure.", "The remaining notes are on the crystal's structure and ground state.", "r²SCAN+U can choose the wrong magnetic order, or give one to a crystal that really has none.", "Where Cu is beyond divalent, the gap and the moments can be false: r²SCAN with a U gave both to LaCuO₃, whose films are paramagnetic metals (Wang et al., arXiv:2504.07369, 2025)."], "caution": "The crystal's structure or ground state is in some doubt; see the notes after the results.", "values": {"curie_temperature_K": null}, "structure": {"cell": {"a": 5.388, "c": 10.565}, "sites": [["Ag", "2a", 0, 0, 0], ["Ca", "2c", 0, 0.5, 0.25], ["Cu", "2b", 0, 0, 0.5], ["Cu", "2d", 0, 0.5, 0.75], ["F", "8g", 0.1612, 0.297, 0.4502], ["F", "8g", 0.163, 0.7894, 0.8032]], "relaxed_in": "r²SCAN+U (U = 3 eV on Cu)", "starting_structure": "a calculated one from the Alexandria database"}, "ground_state": {"method": "r²SCAN+U", "program": "dft", "energy_above_hull_meV_per_atom": 109, "magnetic_order": "ferrimagnetic", "kind_of_order_is_decided_in_this_method": false}, "notes_on_the_results": {"notes": ["Without a U, this fit gave KCuF₃ five times its measured temperature, so with spins on Cu none of the figures below is given as a value.", "They are fitted to E = −Σ J e·e over pairs of unit vectors, so a positive J favours parallel spins. There are 16 couplings, out to 7.6 Å, which take in those of longer bonds. Of the couplings, 7 are too small to tell from none, and taken as none. The fit has no separate term for 3 bonds within that reach, the shortest at 6.58 Å, so their couplings are either missing or taken in by others. The fit misses the energies by 0.05 meV per spin, where those energies span 8.4 meV per spin. The spins are Ag 1.0, Cu1 1.0 and Cu2 1.0 μB, by the orders' net moments. Divalent silver is like divalent copper, for which KCuF₃ came out over four times too warm, and it has hardly been tested here.", "The chief couplings in meV, each with the first atom's number of such neighbours and how their spins lie: Ag–Cu2 +0.19 (4 at 3.77 Å, parallel), −0.05 (4 at 6.58 Å, parallel); Ag–Cu1 −2.92 (4 at 3.81 Å, opposed); Ag–Ag +0.15 (4 at 5.39 Å, parallel), −0.26 (4 at 7.62 Å, parallel); Cu1–Cu1 +0.09 (4 at 5.39 Å, parallel), −0.17 (4 at 7.62 Å, parallel); Cu2–Cu2 −0.11 (4 at 5.39 Å, parallel); Cu1–Cu2 −0.20 (4 at 6.58 Å, opposed).", "All of one atom's couplings add up to: Ag +11.8, Cu1 +12.2, Cu2 +0.96 meV. In such a sum each counts as positive where it favours this order. In the model, parallel spins lie 8.3 meV per spin above this order, with the structure held.", "In the model this order is stable against every small turn, so no spiral, canting or other order lies lower.", "In a classical Monte Carlo (UppASD) it orders at 21 K, against 44 K in mean field. Near its ordering temperature its more weakly coupled spins have lost most of their order, which loosens the ties among the rest. So that temperature is from a second Monte Carlo, on a larger sample that is shaped for the stiffness left there. It is only an estimate, and may be the temperature at which the order spreads across one of that sample's layers. The Curie–Weiss temperature is −32 K for these classical spins. In a ferrimagnet the Curie–Weiss temperature describes only the susceptibility far above the transition, and says little about the transition itself.", "Magnons, by UppASD's linear spin-wave theory without anisotropy: their band is 27 meV wide, and the stiffness D of ħω = Dq² is 77 meV Å², the geometric mean of three principal values that run from 19 to 150. That is an exchange stiffness A of 0.20 pJ/m.", "The remaining notes are on the crystal's structure and ground state.", "The magnetic order is undecided, since the lowest states are too close to rank with confidence.", "The crystal has moments on Ag, which has no U, and in our tests on such compounds the gap in r²SCAN+U was typically a third of HSE06's."]}, "run_times": {"this_property": ["r²SCAN+U single point, 4 runs (12 atoms, 128 k-points, spin-polarised): 21 to 30 s each on 4 vCPUs (AMD EPYC), summing to 96 s.", "r²SCAN+U single point, 20 runs (24 atoms, spin-polarised): from 15 s (64 k-points) to 41 s (60 k-points) on 16 vCPUs (AMD EPYC), summing to 9.4 min.", "UppASD, classical Heisenberg Monte Carlo temperature scan with the model's ground state and spin waves (3 spins and 26 couplings per cell, supercells of some thousands of spins): 25 s on 16 vCPUs (AMD EPYC).", "UppASD, classical Heisenberg Monte Carlo temperature scan on a larger sample (a supercell of some tens of thousands of spins): 2.9 min on 16 vCPUs (AMD EPYC).", "Together these used 3.5 vCPU-hours."]}}